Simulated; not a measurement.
{"formula": "Na2NiAlF7", "space_group": "Imma", "property": "band gap", "method": {"name": "HSE06, without phonons or spin–orbit coupling", "program": "dft", "known_error": "In our tests on 44 magnetic insulators of 3d metals, HSE06 missed the measured gap, mostly an edge of absorption, by 0.7 eV on average, and was usually too wide."}, "notes": ["Excitations within a partly filled d shell can absorb light far below this gap.", "Coordinates of k are in the reciprocal axes of the conventional cell.", "The remaining notes are on the crystal's structure and ground state.", "r²SCAN+U can choose the wrong magnetic order, or give one to a crystal that really has none."], "structure": {"cell": {"a": 7.029, "b": 10.033, "c": 7.324}, "sites": [["Na", "4a", 0, 0, 0], ["Na", "4c", 0.25, 0.25, 0.25], ["Ni", "4d", 0.25, 0.25, 0.75], ["Al", "4b", 0, 0, 0.5], ["F", "4e", 0, 0.25, 0.8735], ["F", "8h", 0, 0.084, 0.2781], ["F", "16j", 0.187, 0.1124, 0.5651]], "relaxed_in": "r²SCAN+U (U = 2.4 eV on Ni)", "starting_structure": "a calculated one from the Materials Project"}, "values": {"band_gap_eV": 6.55, "gap_type": "indirect, but nearly direct", "valence_top_at": "Γ", "conduction_bottom_at": "zone-boundary point k = (0, 0.5, 0.5)", "least_direct_gap_eV": 6.57, "least_direct_gap_at": "Γ", "sizes_of_the_largest_moments_within_atomic_spheres_μB": {"Ni": 1.76}}, "measured": ["Measured on Na2NiAlF7 (phase not stated): ordered moment 1.1 μB (for Ni, 4.2 K, neutron diffraction)."], "ground_state": {"method": "r²SCAN+U", "program": "dft", "energy_above_hull_meV_per_atom": 4, "band_gap_eV": 5.34, "magnetic_order": "antiferromagnetic"}, "run_times": {"this_property": ["HSE06 single point with band energies (22 atoms, 3×3×3 k-mesh, bands at 5 k-points, spin-polarised): 61 s on 16 vCPUs (AMD EPYC)."]}}